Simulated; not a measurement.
{"formula": "Nb2O5", "space_group": "C2/m", "property": "surface energy and band edges", "of": {"face": "(3 0 -1)", "termination": "O, with NbO2 at 0.16 Å beneath it as cut"}, "method": {"name": "r²SCAN on a slab", "program": "dft", "known_error": "In our r²SCAN tests on ten faces, ionisation energies were 0.8 eV too low on average and up to 1.7 (MgO and ZnO), and seven faces' affinities 0.4 eV off on average and up to 1.2; the surface energy is untested."}, "notes": ["The band edges given are the crystal's own.", "The surface stress is rough: in our test on one face of a metal, it went from 0.8 to 1.9 N/m with the mesh and the thickness.", "The cut parts a slightly buckled plane of atoms, and a face that ends in the whole plane can have very different values.", "The cut breaks 10.9 Nb–O (2.08 to 2.33 Å) bonds per nm², for the two new faces together.", "The slab is bare and stoichiometric. A learned potential (PET-OMat) chose its cut and starting positions, from which r²SCAN relaxed it, with its middle held. A reconstruction may have been missed.", "The remaining notes are on the crystal's structure and ground state.", "The gap in r²SCAN is typically 20 to 30% too narrow, by our tests."], "caution": "Some of these results are doubtful; see the notes after them.", "structure": {"cell": {"a": 28.752, "b": 3.8, "c": 17.712, "beta": 125.08}, "sites": [["Nb", "4i", 0.0203, 0, 0.3707], ["Nb", "4i", 0.0613, 0, 0.1015], ["Nb", "4i", 0.0751, 0, 0.9024], ["Nb", "4i", 0.1122, 0, 0.6332], ["Nb", "4i", 0.1548, 0, 0.3714], ["Nb", "4i", 0.2079, 0, 0.9021], ["Nb", "4i", 0.2476, 0, 0.6325], ["Nb", "4i", 0.3417, 0, 0.8994], ["O", "4i", 0.015, 0, 0.9403], ["O", "4i", 0.0246, 0, 0.7828], ["O", "4i", 0.0522, 0, 0.6481], ["O", "4i", 0.0652, 0, 0.5004], ["O", "4i", 0.0919, 0, 0.3687], ["O", "4i", 0.102, 0, 0.2238], ["O", "4i", 0.1298, 0, 0.0742], ["O", "4i", 0.1447, 0, 0.9132], ["O", "4i", 0.1689, 0, 0.7802], ["O", "4i", 0.1875, 0, 0.6371], ["O", "4i", 0.2082, 0, 0.5012], ["O", "4i", 0.23, 0, 0.3581], ["O", "4i", 0.2734, 0, 0.0615], ["O", "4i", 0.2855, 0, 0.9148], ["O", "4i", 0.3041, 0, 0.7764], ["O", "4i", 0.3311, 0, 0.6404], ["O", "4i", 0.3764, 0, 0.3557], ["O", "4i", 0.4114, 0, 0.0551], ["O", "4i", 0.4255, 0, 0.9113], ["O", "4i", 0.4808, 0, 0.6472]], "relaxed_in": "r²SCAN", "starting_structure": "a calculated one from the Materials Project", "slab": {"atoms": 280, "thickness_A": 23.9, "surface_cell": {"a": 3.8, "b": 43.52, "gamma": 90.0}}}, "values": {"surface_energy_J_per_m2": 0.94, "ionisation_energy_eV": 7.07, "electron_affinity_eV": 4.93, "work_function_eV": 5.78, "gap_at_face_eV": 0.0, "tensile_surface_stress_averaged_over_directions_N_per_m": 2.0, "outer_atoms_move_out_from_slab_middle_A": {"O": 0.2}}, "measured": ["Measured on Nb2O5 (phase not stated): electron affinity 4.33 eV.", "Measured on Nb2O5 (phase not stated): electron affinity 4.25 eV (from conduction band minimum versus vacuum).", "Measured on Nb2O5 (phase not stated): ionisation energy 7.79 eV."], "ground_state": {"method": "r²SCAN", "program": "dft", "energy_above_hull_meV_per_atom": 0, "magnetic_order": "none"}, "notes_on_the_results": {"notes": ["The face has states of its own at the Fermi level. Moments or a larger reconstruction could open a gap and lower the energy.", "HSE06 wasn't run on this slab, and so gives no band edges, but it gives the crystal a gap of 3.04 eV.", "The surface stress isn't converged with thickness: a thinner slab gives 2.7 N/m."]}, "run_times": {"this_property": ["The learned potential PET-OMat, first guess at the structure, which DFT may not use (56 atoms): 14 s on 4 vCPUs (Intel Xeon).", "The learned potential PET-OMat, screening and relaxations of candidate slabs, 5 runs: from 14 s (at most 128 atoms) to 15 min (at most 200 atoms, 5 faces) on 16 vCPUs, summing to 38 min.", "r²SCAN relaxation in a fixed cell (56 atoms, 10 k-points, cell with vacuum, 10 steps): 4 s on one H100 GPU.", "r²SCAN relaxation in a fixed cell, 6 runs (cell with vacuum): from 27 s (56 atoms, 10 k-points, 6 steps) to 16 min (280 atoms, 10 k-points, 10 steps) on 16 vCPUs (AMD EPYC), summing to 25 min.", "r²SCAN single point, 5 runs (56 atoms): from 24 s (4 k-points, cell with vacuum) to 65 s (24 k-points) on 4 vCPUs, summing to 3.9 min.", "r²SCAN single point, 5 runs: from 22 s (56 atoms, 12 k-points, cell with vacuum) to 6.5 min (168 atoms, 30 k-points, cell with vacuum) on 16 vCPUs (AMD EPYC), summing to 13 min.", "r²SCAN single point (280 atoms, 30 k-points, cell with vacuum): 12 min on 32 vCPUs (Intel Xeon).", "r²SCAN single point with band energies, 4 runs: from 11 s (56 atoms, 20 k-points, bands at 1 k-point) to 1.9 min (112 atoms, 12 k-points, bands at 24 k-points, cell with vacuum) on 16 vCPUs (AMD EPYC), summing to 3.9 min.", "HSE06 single point with band energies (56 atoms, 12 k-points, bands at 2 k-points): 57 s on 32 vCPUs (AMD EPYC).", "HSE06 single point, 2 runs (56 atoms, 4 k-points, cell with vacuum): 11 to 14 min each on 16 vCPUs (AMD EPYC).", "Together these used 35 vCPU-hours and 4 s of an H100.", "These runs were for 3 cuts of its faces together."]}}